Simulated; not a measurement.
{"formula": "Er2Au2In", "space_group": "P4/mbm", "property": "Bader charges", "method": {"name": "r²SCAN, with Bader's analysis of the density", "program": "our DFT code", "known_error": "In our tests on ten compounds of lanthanides with 4f in the core, our DFT code's charge on the lanthanide was 0.03 to 0.08 e higher than VASP's, and no other element's differed by more."}, "notes": ["A Bader charge is not an oxidation state: in a salt it's usually smaller, and in an alloy it also counts how the atoms share the space.", "Our own script averages the atoms' charges, and gives any maximum of the density on a bond between two like atoms of a non-metal or metalloid to those atoms.", "Electrons between the atoms, as in an electride, count as an atom's unless the density has a maximum there.", "The values leave out spin–orbit coupling.", "The remaining notes are on the crystal's structure and ground state.", "Er is calculated as trivalent, with its 4f electrons held in the core, so their moment and levels are left out. Its PAW file is pslibrary's, regenerated with an added f projector that was set by agreement with VASP.", "The ground state's values with spin–orbit coupling are our DFT code's without it, plus the changes that VASP finds in r²SCAN, since our DFT code can't add it with our PAW files that hold 4f electrons in the core."], "structure": {"cell": {"a": 7.861, "c": 3.659}, "sites": [["Er", "4g", 0.1683, 0.6683, 0], ["Au", "4h", 0.3707, 0.8707, 0.5], ["In", "2b", 0, 0, 0.5]], "relaxed_in": "r²SCAN", "starting_structure": "a calculated one from the Materials Project"}, "values": {"mean_charges_e": {"Er": 1.68, "Au": -1.53, "In": -0.29}, "mean_basin_volumes_Å3": {"Er": 15.8, "Au": 27.2, "In": 27.1}}, "ground_state": {"method": "r²SCAN", "program": "our DFT code", "energy_above_hull_meV_per_atom": 0, "magnetic_order_without_4f_moments": "none"}, "run_times": {"this_property": ["Our DFT code, r²SCAN single point with Bader charges (10 atoms, 400 k-points): 35 s on 4 vCPUs (AMD EPYC)."]}}